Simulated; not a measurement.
{"formula": "AlPuF6", "space_group": "Fm-3m", "property": "magnetic ground state among collinear orders", "method": {"name": "r²SCAN+U (U = 1 eV on Pu)", "program": "dft", "known_error": "Our tests don't give its error for the magnetic order of a compound of Np or Pu, and it can choose the wrong order, or give one to a crystal that really has none."}, "notes": ["The moments are spins alone, and a site's is that within a sphere whose radius is about 0.4 of its atom's shortest bond.", "The values with spin–orbit coupling rest on a further run, with no atom moved and the spins started along c. All the others leave it out. A small change in an actinide's spin doesn't show that the coupling matters little.", "The moments on plutonium are the spins alone, without the orbital moment, which opposes the spin and is usually as large or larger. The real moments on plutonium, and their order, may be quite different, or they may vanish. With five 5f electrons plutonium's real moment is about 1 μB at most, and with six it is zero, so a larger spin here doesn't mean a larger real moment.", "With spin–orbit coupling a gap in r²SCAN+U is usually too narrow, so it needn't be nearer the real one than the gap without."], "caution": "Some of these results are doubtful; see the notes after them.", "structure": {"cell": {"a": 8.204}, "sites": [["Al", "4a", 0, 0, 0], ["Pu", "4b", 0.5, 0.5, 0.5], ["F", "24e", 0.2202, 0, 0]], "relaxed_in": "r²SCAN+U (U = 1 eV on Pu)", "starting_structure": "a calculated one from the Alexandria database"}, "values": {"magnetic_order": "ferromagnetic", "kind_of_order_is_decided_in_this_method": false, "net_moment_μB_per_formula_unit": 5.0, "magnetisation_T": 0.42, "site_moments_μB": {"Pu": 4.4}, "with_spin_orbit": {"sizes_of_spin_moments_μB": {"Pu": 4.25}, "net_spin_moment_μB_per_formula_unit": 4.85}, "without_it_on_the_same_k_points": {"sizes_of_spin_moments_μB": {"Pu": 4.4}, "net_spin_moment_μB_per_formula_unit": 5.0}, "list_of_orders": [{"order": "spins opposed in all of the Pu–Pu pairs at 5.79 Å and half at 5.81 Å", "energy_meV_per_magnetic_atom": 0.0}, {"order": "parallel spins", "energy_meV_per_magnetic_atom": 0}, {"order": "spins opposed in half of the Pu–Pu pairs at 5.79 Å and half at 5.81 Å", "energy_meV_per_magnetic_atom": 0.1}, {"order": "spins opposed in none of the Pu–Pu pairs at 5.79 Å and all at 5.81 Å", "energy_meV_per_magnetic_atom": 0.3}]}, "ground_state": {"method": "r²SCAN+U", "program": "dft", "energy_above_hull_meV_per_atom": 94}, "notes_on_the_results": {"notes": ["By their coarse meshes of k-points, the list's energies can be several meV off.", "The lowest orders that were compared lie within 1 meV per magnetic atom of each other, so in this method the crystal would order only below about 10 K, if at all, unless other pairs of spins couple more strongly.", "The magnetic order is undecided, since the lowest states are too close to rank with confidence. One of them has opposed spins and no net moment, and the values are for another.", "This is the lowest state found from four collinear starts. The list's distances and energies, per Pu, are from rougher runs with fewer k-points, on the structure relaxed from parallel spins. With the full k-points, and relaxed only where that promised a gain, the best other state lies 0.1 meV per Pu higher.", "An order of the f orbitals strains the crystal by up to 0.5% and shifts atoms by up to 0.01 Å, which is averaged out in the structure that is given. Before that averaging, Pu has 6 F (4 at 2.28 and 2 at 2.32 Å).", "The electrons with a U may settle in several states, and this is the lowest that a search found in this cell. The orbitals with a U have less symmetry than the starting structure, and the atoms were free to follow. A run that starts from free atoms' orbitals, with high parallel spins, ends instead in a metal. That lies 115 meV per atom above the lowest state that a search of the orbitals finds, with both on a starting guess that a learned potential had relaxed and DFT hadn't."]}}